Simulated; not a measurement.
{"material": "amorphous SiO₂/largely crystalline HfO₂ with an oxide layer of 75% Sr and 25% Pr", "family": "dipole layers between amorphous silica and largely crystalline hafnia", "design": {"dopant": "Sr", "codopant": "Pr", "share": 25}, "added_cations_1e14_per_cm2": {"Pr": 1.81, "Sr": 5.44}, "method": "Learned potentials made this structure. NEP89 quenched the two films, and PET-MAD relaxed them, and then, with every mass set to 25 u, melted the middle of the stack at 5000 K, held it at 3200 K for 4.5 ps, cooled it to 1400 K in 9 ps and then to 100 K, and relaxed it. r²SCAN in our DFT code at 500 eV (PAW, Γ point, dipole correction) then relaxed it for up to 12 steps, towards 0.12 eV/Å. Atoms tagged 0 stayed where the potentials put them, and those tagged 2 moved as one body. The undoped stacks' and crystalline oxides' values were calculated beforehand in our DFT code, with the same PAW files. A threshold shift is the vacuum step of a blank, which is the same stack with a layer of HfO₂, less this stack's. The learned potential is poor for open 4f shells, so it melted La in place of Pr, and only the DFT relaxation tells the two apart. There Pr is trivalent, with its 4f electrons held in the core, so their levels are left out of the gap.", "check_against_measurements": "This method missed its check: for six elements, differences between mean shifts were 0.32 V off, where 0.25 was allowed and predicting no change gives 0.44. That supports a large change's direction, and not its size. The other quantities are unchecked. No measured shift was compared for Pr. Measured with Sr alone, in other stacks: the most negative of five caps of unknown dose (Kirsch et al., Applied Physics Letters, 2008), whose shifts were 0.25 to 0.6 V in size (Sivasubramani et al., VLSI Symposium 2007).", "limits": "There is no silicon channel, gate metal or fixed charge, and the layer was put at the interface by hand. The potentials have no explicit long-range electrostatics. PET-MAD's energies favour large dipoles more than r²SCAN's do, so it probably exaggerates differences between layers. The slab's free faces can set its gap. The melt's height is fixed by an assumed volume for each oxide, which the added thickness mostly repeats.", "note": "This is one small glass. Its step scatters from glass to glass by 0.6 to 1.2 V, depending on the layer, so only the mean of many is a prediction. A state's shares are as our DFT code divides it among the atoms, and another division would give other shares.", "caution": "Some of these results are doubtful; see the notes after them.", "zero_of_the_shifts": "The blank only adds HfO₂ to HfO₂, which should shift nothing, yet its vacuum step lies 0.26 ± 0.05 V from that of the stack with no layer, for an unknown cause. So the zero of these shifts is unsure by about that much, and those from the blank were mostly more negative than the measured ones.", "threshold_shift_of_all_cells_V": {"mean": -0.888, "standard_error": 0.077, "cells": 127, "mean_from_the_stack_with_no_layer": -0.621}, "r2SCAN": {"vacuum_step_hafnia_less_silica_eV": -1.892, "slab_gap_eV": 3.965, "highest_filled_state_shares": {"O": 0.93, "Si": 0.02, "Hf": 0.01, "Sr": 0.02, "Pr": 0.02}, "lowest_empty_state_shares": {"O": 0.4, "Si": 0.0, "Hf": 0.6, "Sr": 0.0, "Pr": 0.0}, "threshold_shift_V": 0.034, "largest_force_left_eV_per_angstrom": 0.113, "dopants": {"Pr": {"effective_coordination_number": 4.56, "oxygen_bond_angstrom": 2.351, "share_of_its_oxygens_on_Si": 0.5, "share_of_its_oxygens_on_Hf": 0.4}, "Sr": {"effective_coordination_number": 5.27, "oxygen_bond_angstrom": 2.495, "share_of_its_oxygens_on_Si": 0.6, "share_of_its_oxygens_on_Hf": 0.56}}, "Si_O_Si_bridges": 41, "oxygens_on_one_Si": 14, "O_O_bonds": 0}, "structure_from_the_learned_potentials": {"cell_angstrom": [10.5, 10.5, 29.0], "elements": "O O Si O Si O O O O O Si Si O O O O O O O Si O O Si O O O O O Si O O O O Si O Si O Si O O Si O O O Si O O O Si O Si Si Si Si Si O O O O O O O O O Si Si Si Si O Si O Si Hf O O O Hf Hf O O O O O O Hf Hf O O O O O O O O O O O O O O O Hf Hf O O Hf Hf O O Hf Hf O O O Hf O O Hf Hf Hf O Hf O O O O O Hf O O Hf Hf O Hf O O O O Hf Hf O O Hf Hf Sr Sr Sr O Sr O O O O Sr Pr O O Pr O O Sr", "tags": "00010011011110000011101100110101000001010110010010111111110011111000000011221221212122212111122122222211211112222122112211212112221121111212111211111111111111111", "positions_angstrom": [[3.497, 2.172, 6.144], [4.709, 10.22, 8.471], [0.591, 2.062, 8.506], [7.48, 2.63, 9.298], [2.102, 1.363, 6.154], [1.678, 7.81, 5.046], [0.905, 2.075, 10.078], [8.104, 6.92, 12.262], [9.574, 1.588, 8.162], [8.502, 0.534, 10.422], [6.628, 3.98, 9.638], [8.621, 5.531, 11.46], [5.273, 3.684, 10.5], [1.025, 2.388, 5.488], [9.637, 4.157, 6.237], [4.038, 8.484, 5.698], [7.383, 0.137, 8.113], [5.687, 0.768, 6.304], [4.72, 7.812, 10.701], [3.986, 4.46, 11.181], [9.754, 6.083, 10.381], [10.448, 8.305, 8.779], [4.693, 0.999, 9.514], [7.359, 5.045, 10.604], [1.365, 6.654, 7.426], [8.922, 6.267, 7.857], [8.248, 8.095, 9.977], [2.311, 7.826, 9.725], [2.509, 8.99, 5.804], [7.254, 9.504, 12.061], [2.26, 10.498, 5.279], [2.827, 3.331, 11.455], [4.19, 7.248, 8.074], [8.236, 1.189, 8.981], [9.948, 6.637, 5.511], [6.011, 10.142, 7.445], [7.526, 5.428, 5.817], [3.804, 7.068, 9.639], [5.747, 3.474, 6.218], [7.673, 1.716, 12.559], [4.978, 2.168, 6.758], [9.865, 8.98, 12.126], [2.022, 3.571, 15.389], [4.911, 2.234, 8.401], [9.001, 5.64, 6.365], [9.045, 4.255, 12.363], [5.216, 6.1, 6.178], [1.629, 1.094, 7.702], [2.365, 2.171, 16.124], [0.963, 3.523, 7.866], [7.115, 8.988, 16.522], [9.326, 7.154, 9.178], [8.117, 3.188, 13.318], [2.145, 1.862, 11.149], [8.486, 8.434, 11.591], [3.532, 5.51, 9.99], [1.642, 0.947, 12.352], [3.296, 1.022, 10.292], [6.573, 4.87, 8.271], [2.074, 9.091, 7.356], [9.146, 2.699, 14.486], [5.863, 0.818, 10.664], [3.53, 1.196, 15.662], [7.005, 9.955, 17.966], [7.258, 0.576, 11.481], [6.244, 4.941, 6.664], [4.938, 7.596, 6.706], [1.471, 7.997, 8.352], [6.199, 8.6, 6.978], [1.042, 6.544, 5.827], [1.518, 5.007, 5.544], [0.704, 3.779, 6.263], [9.918, 9.047, 19.791], [4.599, 2.58, 19.754], [6.361, 6.499, 22.139], [9.861, 3.976, 21.949], [6.344, 3.659, 19.749], [8.111, 5.384, 22.431], [8.106, 9.263, 23.885], [8.105, 10.452, 20.287], [6.361, 3.974, 21.947], [8.095, 5.133, 20.315], [2.86, 6.498, 22.14], [1.093, 10.425, 20.272], [4.61, 5.384, 22.431], [1.109, 0.136, 22.417], [8.114, 6.824, 23.951], [5.689, 9.133, 15.837], [9.86, 1.255, 22.131], [6.504, 5.056, 18.221], [8.216, 7.917, 20.082], [9.773, 2.519, 18.128], [4.625, 5.093, 20.213], [4.608, 9.264, 23.889], [4.61, 6.823, 23.954], [1.054, 5.137, 20.27], [6.358, 9.227, 21.935], [4.608, 4.01, 23.9], [9.86, 6.501, 22.129], [4.608, 1.568, 23.946], [9.861, 9.23, 21.933], [6.361, 7.973, 23.522], [4.566, 6.146, 18.253], [4.645, 10.009, 20.116], [2.86, 9.224, 21.935], [9.919, 7.669, 16.012], [9.875, 3.8, 19.848], [1.125, 2.594, 19.917], [8.502, 9.354, 15.725], [1.109, 5.384, 22.43], [9.861, 7.972, 23.516], [1.111, 4.01, 23.902], [1.11, 1.567, 23.948], [2.788, 5.042, 18.328], [2.86, 7.973, 23.522], [2.859, 1.251, 22.13], [9.905, 7.697, 18.14], [8.06, 6.462, 18.724], [9.86, 2.717, 23.529], [6.36, 2.716, 23.527], [9.768, 5.18, 18.323], [1.023, 1.16, 18.423], [8.109, 4.01, 23.903], [6.697, 2.341, 18.086], [2.858, 3.974, 21.946], [3.108, 7.589, 18.529], [7.532, 7.425, 16.952], [4.608, 0.135, 22.415], [1.105, 6.823, 23.951], [6.36, 1.251, 22.133], [8.236, 1.253, 18.654], [2.919, 3.662, 19.778], [8.11, 1.568, 23.95], [2.743, 9.155, 19.774], [2.521, 10.254, 18.136], [0.914, 1.382, 16.277], [1.089, 7.898, 20.017], [1.109, 9.262, 23.888], [1.205, 6.413, 18.576], [8.11, 0.138, 22.416], [8.161, 2.609, 20.156], [5.909, 7.449, 19.081], [6.484, 9.12, 19.862], [2.86, 2.717, 23.525], [6.814, 5.262, 15.717], [3.11, 9.215, 15.723], [4.741, 1.007, 17.771], [9.863, 10.437, 18.317], [2.877, 5.702, 14.723], [9.223, 5.937, 15.331], [0.679, 8.748, 14.976], [1.097, 6.416, 16.549], [4.624, 6.106, 16.297], [10.028, 0.31, 14.225], [10.29, 4.022, 16.067], [3.436, 7.994, 13.606], [4.259, 5.332, 12.514], [5.34, 7.453, 12.772], [6.848, 3.982, 13.807], [2.605, 2.469, 17.788], [1.759, 9.017, 12.054]]}, "structure_after_r2SCAN": {"cell_angstrom": [10.5, 10.5, 29.0], "elements": "O O Si O Si O O O O O Si Si O O O O O O O Si O O Si O O O O O Si O O O O Si O Si O Si O O Si O O O Si O O O Si O Si Si Si Si Si O O O O O O O O O Si Si Si Si O Si O Si Hf O O O Hf Hf O O O O O O Hf Hf O O O O O O O O O O O O O O O Hf Hf O O Hf Hf O O Hf Hf O O O Hf O O Hf Hf Hf O Hf O O O O O Hf O O Hf Hf O Hf O O O O Hf Hf O O Hf Hf Sr Sr Sr O Sr O O O O Sr Pr O O Pr O O Sr", "tags": "00010011011110000011101100110101000001010110010010111111110011111000000011221221212122212111122122222211211112222122112211212112221121111212111211111111111111111", "positions_angstrom": [[3.497, 2.172, 6.144], [4.709, 10.22, 8.471], [0.591, 2.062, 8.506], [7.498, 2.619, 9.318], [2.102, 1.363, 6.154], [1.678, 7.81, 5.046], [0.923, 2.105, 10.076], [8.122, 6.869, 12.228], [9.574, 1.588, 8.162], [8.513, 0.461, 10.38], [6.646, 3.974, 9.621], [8.661, 5.49, 11.409], [5.302, 3.662, 10.471], [1.025, 2.388, 5.488], [9.637, 4.157, 6.237], [4.038, 8.484, 5.698], [7.383, 0.137, 8.113], [5.687, 0.768, 6.304], [4.803, 7.879, 10.621], [4.061, 4.491, 11.148], [9.802, 6.084, 10.365], [10.448, 8.305, 8.779], [4.693, 0.999, 9.503], [7.4, 5.043, 10.552], [1.365, 6.654, 7.426], [8.922, 6.267, 7.857], [8.212, 8.036, 9.925], [2.324, 7.818, 9.716], [2.509, 8.99, 5.804], [7.223, 9.414, 11.984], [2.26, 10.498, 5.279], [2.87, 3.387, 11.446], [4.19, 7.248, 8.074], [8.236, 1.189, 8.981], [9.948, 6.637, 5.511], [6.011, 10.142, 7.445], [7.526, 5.428, 5.817], [3.843, 7.096, 9.641], [5.747, 3.474, 6.218], [7.781, 1.565, 12.513], [4.978, 2.168, 6.758], [9.845, 8.965, 12.001], [2.128, 3.61, 14.847], [4.911, 2.234, 8.401], [9.001, 5.64, 6.365], [9.107, 4.16, 12.232], [5.216, 6.1, 6.178], [1.629, 1.094, 7.702], [2.547, 2.23, 15.559], [0.963, 3.523, 7.866], [7.246, 8.989, 15.921], [9.34, 7.14, 9.16], [8.115, 3.101, 13.131], [2.176, 1.926, 11.137], [8.475, 8.371, 11.521], [3.576, 5.535, 9.975], [1.643, 1.018, 12.338], [3.31, 1.05, 10.302], [6.573, 4.87, 8.271], [2.074, 9.091, 7.356], [9.071, 2.736, 14.398], [5.87, 0.8, 10.649], [3.774, 1.331, 15.111], [7.099, 9.984, 17.335], [7.262, 0.484, 11.422], [6.244, 4.941, 6.664], [4.938, 7.596, 6.706], [1.471, 7.997, 8.352], [6.199, 8.6, 6.978], [1.042, 6.544, 5.827], [1.518, 5.007, 5.544], [0.704, 3.779, 6.263], [10.094, 9.1, 19.205], [4.786, 2.632, 19.174], [6.559, 6.528, 21.552], [10.059, 4.005, 21.362], [6.538, 3.697, 19.179], [8.309, 5.413, 21.844], [8.305, 9.292, 23.298], [8.285, 10.502, 19.674], [6.559, 4.004, 21.36], [8.291, 5.167, 19.741], [3.059, 6.528, 21.554], [1.281, 10.47, 19.69], [4.808, 5.414, 21.844], [1.307, 0.166, 21.83], [8.312, 6.853, 23.364], [5.872, 9.037, 15.11], [10.058, 1.285, 21.544], [6.688, 5.099, 17.681], [8.393, 7.974, 19.525], [9.985, 2.574, 17.563], [4.81, 5.131, 19.638], [4.806, 9.293, 23.302], [4.809, 6.852, 23.367], [1.256, 5.181, 19.693], [6.556, 9.256, 21.349], [4.807, 4.039, 23.313], [10.059, 6.531, 21.542], [4.806, 1.597, 23.359], [10.059, 9.259, 21.347], [6.559, 8.003, 22.935], [4.76, 6.2, 17.702], [4.836, 10.061, 19.554], [3.059, 9.254, 21.348], [10.046, 7.715, 15.464], [10.067, 3.838, 19.277], [1.317, 2.641, 19.371], [8.642, 9.376, 15.179], [1.308, 5.413, 21.843], [10.059, 8.001, 22.929], [1.309, 4.04, 23.315], [1.308, 1.597, 23.361], [2.974, 5.106, 17.743], [3.059, 8.002, 22.935], [3.058, 1.28, 21.543], [10.056, 7.747, 17.592], [8.235, 6.52, 18.176], [10.059, 2.747, 22.942], [6.558, 2.746, 22.94], [9.958, 5.229, 17.772], [1.221, 1.208, 17.873], [8.307, 4.039, 23.317], [6.89, 2.404, 17.513], [3.057, 4.004, 21.359], [3.304, 7.649, 17.968], [7.677, 7.452, 16.407], [4.807, 0.164, 21.828], [1.304, 6.852, 23.364], [6.558, 1.28, 21.546], [8.428, 1.314, 18.049], [3.101, 3.713, 19.189], [8.308, 1.597, 23.363], [2.94, 9.203, 19.205], [2.744, 10.329, 17.597], [1.158, 1.348, 15.742], [1.273, 7.96, 19.438], [1.307, 9.292, 23.301], [1.398, 6.473, 18.026], [8.308, 0.167, 21.829], [8.362, 2.636, 19.571], [6.098, 7.491, 18.542], [6.664, 9.177, 19.272], [3.058, 2.746, 22.938], [6.984, 5.212, 15.222], [3.12, 9.408, 15.254], [4.933, 1.107, 17.205], [10.053, 10.489, 17.729], [2.977, 5.78, 14.343], [9.375, 5.968, 14.807], [0.81, 8.831, 14.497], [1.229, 6.474, 16.022], [4.856, 6.16, 15.767], [10.109, 0.43, 13.835], [10.479, 4.11, 15.602], [3.406, 8.056, 13.347], [4.43, 5.386, 12.431], [5.434, 7.588, 12.738], [6.776, 3.846, 13.429], [2.773, 2.541, 17.234], [1.748, 9.041, 11.908]]}, "notes_on_the_results": {"known_limit": "Where our DFT code holds a lanthanide's 4f shell in the core, it uses pslibrary's PAW files with an added f projector. That projector was set by agreement with VASP, so a repeat in VASP isn't wholly independent. "}, "run_times": ["melt and quench of 2 cells with the learned potential PET-MAD, 64 runs (161 atoms): 2,069 to 5,123 s each on 4 vCPUs (AMD EPYC, Intel Xeon).", "r²SCAN relaxation in our DFT code, 127 runs (161 atoms): 134 to 1,292 s each on 16 vCPUs (AMD EPYC, Intel Xeon).", "HSE06 single point in our DFT code, 4 runs (161 atoms): 418 to 782 s each on 16 vCPUs (AMD EPYC, Intel Xeon)."]}